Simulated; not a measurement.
{"material": "CaAg on c-BN(110)", "family": "contacts to nitride semiconductors", "design": {"semiconductor": "c-BN", "face": "(110)", "contact": "CaAg"}, "name": "CaAg on c-BN(110)", "semiconductor": "c-BN", "semiconductor_face": "(110)", "contact": "CaAg", "contact_structure": "relaxed from COD 1509163", "contact_space_group": "Cmcm", "spin": "none, so any magnetic order is left out", "terminating_element": null, "segregated_element": null, "method": "Periodic cells of alternating semiconductor and contact, each with two interfaces and its own orientation of the contact, which takes the strain. The learned potential PET-MAD chose each cell's endings and arrangement. Our DFT code then relaxed all but the semiconductor's middle in r²SCAN (PAW, 480 eV). A barrier joins r²SCAN's Fermi level to the bulk's HSE06 band edges through the electrostatic potential in that middle, with spin–orbit coupling in the valence edge. It and the interface energy are means of the cell's two interfaces. The interface energy is against the bulk semiconductor and the strained contact, whose strain energy is the learned potential's, at the chemical potentials given, which are in the middle of any range that is left free, and against the pure element for any added atoms. That with no reservoir has each cell at the potentials that favour it least, of those that the two crystals allow. A relaxation has settled once its forces are under 0.12 eV/Å and the next step promises under 0.03 eV, or once they are under 0.35 eV/Å and two steps have gained under 0.03 eV.", "check_against_measurements": {"summary": "This method failed its comparison with measurements on such contacts. Against published electron barriers of 13 contacts on GaN and AlN, it was 1.16 eV off (root mean square), though studies of n-type and p-type layers differ by more than that among themselves. Within one study, the difference between two contacts was 1.00 eV off, which is worse than the 0.42 eV of predicting none. AlGaN₂, BN, most compounds and interface energies are unchecked. That comparison came before the search was made to favour stoichiometric faces, and a rerun of most of its cases was still worse than predicting none. The calculated gaps of GaN and AlN are 3.15 and 5.61 eV, against a measured 3.43 (Liu et al., MRS Proceedings) and 6.02 (Physical Review B 82, 075208, 2010). So these values are this method's, and aren't known to be a real contact's.", "properties": {}}, "notes": ["every interface is clean and at 0 K; the search lets the outer 3 to 4 Å of each crystal mix, which for a reactive metal can take up most or all of the contact, as that may be only 11 Å thick", "the search is short and can miss the lowest arrangement, and the barriers have no image lowering or band bending", "the k-mesh is shifted to leave out the zone's centre, so states at a band's very edge aren't sampled; a negative barrier means that the Fermi level lies in the band, and its size is rough", "VASP supplied the band edges' small steps from the k-mesh to the true extrema, and the spin–orbit shift", "in choosing the cells, any more or less N than a stoichiometric face has was priced at whichever end of the semiconductor's range of chemical potentials favours it least"], "electron_barrier_eV": 1.87, "hole_barrier_eV": 3.91, "hse06_band_gap_eV": 5.78, "interface_energy_J_per_m2": 2.92, "interface_energy_with_no_reservoir_J_per_m2": 3.04, "values_are": "means over the cells", "cells_without_a_result": 0, "barrier_standard_error_eV": 0.17, "barrier_standard_error_is": "from these cells' scatter", "chemical_potentials_against_the_elements_eV": {"B": -1.32, "N": -1.32, "Ca": -0.31, "Ag": -0.31}, "cells": [{"contact_face": "(110)", "contact_strains_percent": [4.1, -4.2], "area_angstrom2": 27.7, "formula": "Ag6B48Ca8N48", "electron_barrier_eV": 2.11, "hole_barrier_eV": 3.68, "interface_energy_J_per_m2": 2.71, "k_mesh": [6, 4, 1], "largest_force_eV_per_angstrom": 0.134, "relaxation_settled": true, "thickest_mixed_layer_angstrom": 0.0, "contact_atoms": 14, "contact_atoms_over_3.6_angstrom_from_the_semiconductors": 10, "structure_from_the_learned_potential": {"lattice_angstrom": [[2.555, 3.613, 0.0], [-5.11, 3.613, 0.0], [1.649, -2.935, 35.67]], "species": ["Ca", "Ca", "N", "N", "N", "B", "B", "B", "N", "N", "N", "B", "B", "B", "N", "N", "N", "B", "B", "B", "N", "N", "N", "B", "B", "B", "N", "N", "N", "B", "B", "B", "N", "N", "N", "B", "B", "B", "N", "N", "N", "B", "B", "B", "N", "N", "N", "B", "B", "B", "N", "N", "N", "B", "B", "B", "N", "N", "N", "B", "B", "B", "N", "N", "N", "B", "B", "B", "B", "B", "B", "N", "N", "N", "B", "B", "B", "N", "N", "N", "B", "B", "B", "N", "N", "N", "B", "B", "B", "N", "N", "N", "B", "B", "B", "N", "N", "N", "Ca", "Ca", "Ag", "Ag", "Ca", "Ca", "Ag", "Ag", "Ca", "Ca", "Ag", "Ag"], "cartesian_positions_angstrom": [[-0.041, 3.112, -12.465], [-3.833, 3.169, -11.71], [-0.004, 2.592, -9.672], [-2.538, 6.205, -9.625], [-2.572, 2.595, -9.615], [-1.278, 1.941, -9.352], [1.277, 1.941, -9.365], [-1.279, 5.536, -9.297], [1.279, 4.458, -8.348], [-3.833, 4.465, -8.343], [-1.28, 4.442, -8.33], [0.002, 3.575, -8.312], [2.557, 3.585, -8.295], [-2.562, 3.576, -8.289], [-0.003, 2.682, -7.04], [-2.557, 2.683, -7.026], [-2.554, 6.299, -7.032], [-1.281, 1.797, -6.982], [1.277, 1.8, -6.983], [-1.277, 5.408, -6.969], [-1.274, 0.888, -5.754], [-1.28, 4.495, -5.748], [-3.835, 4.5, -5.751], [0.004, 3.604, -5.73], [-2.558, 3.601, -5.725], [0.0, -0.012, -5.728], [-2.555, 2.702, -4.474], [0.001, 2.702, -4.478], [-2.555, 6.317, -4.474], [-1.276, 1.803, -4.453], [1.279, 1.804, -4.454], [-1.278, 5.416, -4.453], [-1.278, 4.517, -3.194], [-3.832, 4.517, -3.194], [-1.278, 0.903, -3.194], [-2.555, 3.613, -3.194], [-5.11, 3.613, -3.194], [0.0, 3.613, -3.194], [-2.555, 2.71, -1.916], [-2.555, 6.323, -1.916], [0.0, 2.71, -1.916], [-1.278, 5.42, -1.916], [1.278, 1.807, -1.916], [-1.278, 1.807, -1.916], [-1.278, 4.517, -0.639], [-3.832, 4.517, -0.639], [-1.278, 0.903, -0.639], [-2.555, 3.613, -0.639], [0.0, 0.0, -0.639], [0.0, 3.613, -0.639], [-2.555, 2.71, 0.639], [-2.555, 6.323, 0.639], [0.0, 2.71, 0.639], [-1.278, 5.42, 0.639], [-3.832, 5.42, 0.639], [-1.278, 1.807, 0.639], [-1.278, 4.517, 1.916], [-3.832, 4.517, 1.916], [-1.278, 0.903, 1.916], [-2.555, 3.613, 1.916], [-5.11, 3.613, 1.916], [0.0, 3.613, 1.916], [-2.555, 2.71, 3.194], [-2.555, 6.323, 3.194], [0.0, 2.71, 3.194], [-1.278, 5.42, 3.194], [1.278, 1.807, 3.194], [-1.278, 1.807, 3.194], [0.001, 3.611, 4.454], [0.001, -0.007, 4.453], [-2.553, 3.609, 4.452], [-3.834, 4.507, 4.476], [-1.276, 0.895, 4.475], [-1.277, 4.509, 4.476], [1.277, 1.798, 5.726], [-1.272, 1.801, 5.724], [-1.273, 5.407, 5.732], [0.004, 2.697, 5.748], [-2.553, 6.302, 5.748], [-2.553, 2.692, 5.75], [0.001, -0.016, 6.971], [0.005, 3.604, 6.979], [-2.553, 3.602, 6.98], [-3.836, 4.488, 7.024], [-1.274, 0.882, 7.026], [-1.272, 4.486, 7.04], [-3.836, 5.387, 8.287], [-1.267, 1.786, 8.287], [-1.273, 5.384, 8.306], [-2.552, 6.246, 8.331], [0.006, 2.662, 8.339], [-2.553, 2.645, 8.345], [0.004, 0.111, 9.297], [-2.548, 3.742, 9.348], [0.007, 3.747, 9.363], [-3.843, 4.393, 9.611], [1.304, 4.401, 9.614], [-1.276, 4.401, 9.658], [-0.002, 1.396, 11.694], [-1.261, 4.916, 12.453], [1.361, 3.116, 13.706], [-3.644, 3.925, 14.192], [-1.156, 2.176, 15.311], [-2.4, 5.757, 16.437], [0.146, 3.961, 17.531], [0.218, 1.198, 18.122], [-2.345, 3.01, 19.208], [1.525, 2.982, 20.338], [-1.104, 4.846, 21.435], [-0.977, 2.058, 21.944]]}, "structure_relaxed_in_r2scan": {"lattice_angstrom": [[2.555, 3.613, 0.0], [-5.11, 3.613, 0.0], [1.628, -2.926, 35.509]], "species": ["Ca", "Ca", "N", "N", "N", "B", "B", "B", "N", "N", "N", "B", "B", "B", "N", "N", "N", "B", "B", "B", "N", "N", "N", "B", "B", "B", "N", "N", "N", "B", "B", "B", "N", "N", "N", "B", "B", "B", "N", "N", "N", "B", "B", "B", "N", "N", "N", "B", "B", "B", "N", "N", "N", "B", "B", "B", "N", "N", "N", "B", "B", "B", "N", "N", "N", "B", "B", "B", "B", "B", "B", "N", "N", "N", "B", "B", "B", "N", "N", "N", "B", "B", "B", "N", "N", "N", "B", "B", "B", "N", "N", "N", "B", "B", "B", "N", "N", "N", "Ca", "Ca", "Ag", "Ag", "Ca", "Ca", "Ag", "Ag", "Ca", "Ca", "Ag", "Ag"], "cartesian_positions_angstrom": [[0.11, 3.055, -12.056], [-3.837, 3.336, -11.524], [-0.029, 2.694, -9.611], [-2.517, 6.292, -9.571], [-2.568, 2.644, -9.571], [-1.275, 1.993, -9.359], [1.288, 1.884, -9.634], [-1.289, 5.602, -9.27], [1.279, 4.501, -8.335], [-3.833, 4.521, -8.326], [-1.285, 4.497, -8.293], [-0.0, 3.607, -8.347], [2.574, 3.624, -8.339], [-2.579, 3.639, -8.313], [-0.002, 2.71, -7.03], [-2.561, 2.712, -7.012], [-2.558, 6.328, -7.017], [-1.278, 1.813, -7.013], [1.277, 1.808, -7.044], [-1.286, 5.43, -6.983], [-1.275, 0.905, -5.752], [-1.275, 4.515, -5.738], [-3.829, 4.517, -5.75], [0.005, 3.611, -5.752], [-2.556, 3.615, -5.74], [0.004, 0.0, -5.749], [-2.552, 2.709, -4.466], [0.005, 2.71, -4.472], [-2.552, 6.323, -4.468], [-1.273, 1.808, -4.469], [1.281, 1.806, -4.473], [-1.275, 5.421, -4.463], [-1.278, 4.517, -3.194], [-3.832, 4.517, -3.194], [-1.278, 0.903, -3.194], [-2.555, 3.613, -3.194], [-5.11, 3.613, -3.194], [0.0, 3.613, -3.194], [-2.555, 2.71, -1.916], [-2.555, 6.323, -1.916], [0.0, 2.71, -1.916], [-1.278, 5.42, -1.916], [1.278, 1.807, -1.916], [-1.278, 1.807, -1.916], [-1.278, 4.517, -0.639], [-3.832, 4.517, -0.639], [-1.278, 0.903, -0.639], [-2.555, 3.613, -0.639], [0.0, 0.0, -0.639], [0.0, 3.613, -0.639], [-2.555, 2.71, 0.639], [-2.555, 6.323, 0.639], [0.0, 2.71, 0.639], [-1.278, 5.42, 0.639], [-3.832, 5.42, 0.639], [-1.278, 1.807, 0.639], [-1.278, 4.517, 1.916], [-3.832, 4.517, 1.916], [-1.278, 0.903, 1.916], [-2.555, 3.613, 1.916], [-5.11, 3.613, 1.916], [0.0, 3.613, 1.916], [-2.555, 2.71, 3.194], [-2.555, 6.323, 3.194], [0.0, 2.71, 3.194], [-1.278, 5.42, 3.194], [1.278, 1.807, 3.194], [-1.278, 1.807, 3.194], [-0.002, 3.613, 4.473], [-0.002, 0.002, 4.463], [-2.557, 3.616, 4.468], [-3.836, 4.518, 4.467], [-1.28, 0.903, 4.469], [-1.278, 4.518, 4.473], [1.274, 1.811, 5.741], [-1.275, 1.809, 5.749], [-1.274, 5.421, 5.751], [0.001, 2.713, 5.752], [-2.556, 6.324, 5.739], [-2.554, 2.713, 5.75], [-0.011, 0.015, 6.984], [-0.004, 3.617, 7.046], [-2.556, 3.625, 7.008], [-3.84, 4.522, 7.012], [-1.283, 0.911, 7.02], [-1.281, 4.522, 7.03], [-3.86, 5.452, 8.31], [-1.26, 1.818, 8.344], [-1.279, 5.424, 8.344], [-2.566, 6.31, 8.291], [-0.005, 2.717, 8.329], [-2.553, 2.701, 8.335], [-0.016, 0.184, 9.273], [-2.555, 3.813, 9.349], [-0.001, 3.685, 9.65], [-3.848, 4.457, 9.567], [1.31, 4.482, 9.581], [-1.312, 4.517, 9.603], [0.035, 1.529, 11.529], [-1.076, 4.848, 12.033], [1.628, 3.042, 13.594], [-3.41, 3.866, 13.952], [-0.979, 2.152, 15.187], [-2.251, 5.74, 16.302], [0.319, 3.928, 17.433], [0.347, 1.199, 18.035], [-2.221, 3.009, 19.12], [1.604, 3.018, 20.325], [-1.067, 4.908, 21.41], [-0.957, 2.152, 21.893]]}}, {"contact_face": "(010)", "contact_strains_percent": [1.6, -4.2], "area_angstrom2": 55.4, "formula": "Ag18B96Ca18N96", "electron_barrier_eV": 1.55, "hole_barrier_eV": 4.23, "interface_energy_J_per_m2": 3.03, "k_mesh": [6, 2, 1], "largest_force_eV_per_angstrom": 0.218, "relaxation_settled": true, "thickest_mixed_layer_angstrom": 0.0, "contact_atoms": 36, "contact_atoms_over_3.6_angstrom_from_the_semiconductors": 25, "structure_from_the_learned_potential": {"lattice_angstrom": [[2.555, 3.613, 0.0], [-10.22, 7.227, 0.0], [-1.794, 1.143, 38.855]], "species": ["Ca", "Ca", "Ca", "Ag", "Ag", "Ag", "Ag", "Ag", "Ag", "Ca", "Ca", "Ca", "N", "N", "N", "N", "N", "N", "B", "B", "B", "B", "B", "B", "N", "N", "N", "N", "N", "N", "B", "B", "B", "B", "B", "B", "N", "N", "N", "N", "N", "N", "B", "B", "B", "B", "B", "B", "N", "N", "N", "N", "B", "N", "B", "N", "B", "B", "B", "B", "N", "N", "N", "N", "N", "N", "B", "B", "B", "B", "B", "B", "N", "N", "N", "N", "N", "N", "B", "B", "B", "B", "B", "B", "N", "N", "N", "N", "N", "N", "B", "B", "B", "B", "B", "B", "N", "N", "N", "N", "N", "N", "B", "B", "B", "B", "B", "B", "N", "N", "N", "N", "N", "N", "B", "B", "B", "B", "B", "B", "N", "N", "N", "N", "N", "N", "B", "B", "B", "B", "B", "B", "N", "N", "N", "N", "N", "N", "B", "B", "B", "B", "B", "B", "B", "B", "B", "B", "B", "N", "B", "N", "N", "N", "N", "N", "B", "B", "B", "N", "B", "B", "B", "N", "N", "N", "N", "N", "B", "B", "B", "B", "B", "B", "N", "N", "N", "N", "N", "N", "B", "B", "B", "B", "B", "B", "N", "N", "N", "N", "N", "N", "B", "B", "B", "B", "B", "B", "N", "N", "N", "N", "N", "N", "Ca", "Ca", "Ca", "Ag", "Ag", "Ag", "Ag", "Ag", "Ag", "Ca", "Ca", "Ca", "Ca", "Ca", "Ca", "Ag", "Ag", "Ag", "Ag", "Ag", "Ag", "Ca", "Ca", "Ca"], "cartesian_positions_angstrom": [[1.771, 3.82, -15.346], [-1.703, 6.208, -15.27], [-5.039, 8.592, -15.259], [-1.248, 3.214, -14.586], [-8.02, 8.029, -14.561], [-4.642, 5.576, -14.446], [0.022, 5.027, -12.956], [-6.747, 9.848, -12.936], [-3.393, 7.396, -12.809], [0.524, 2.181, -12.046], [-6.378, 6.804, -11.82], [-2.934, 4.196, -11.788], [0.008, 2.586, -9.632], [-7.642, 6.214, -9.624], [-2.56, 2.639, -9.622], [-2.557, 6.202, -9.631], [-5.13, 6.205, -9.623], [-7.67, 9.838, -9.598], [-6.387, 9.196, -9.341], [-1.286, 1.954, -9.342], [-1.274, 5.568, -9.335], [-3.84, 5.563, -9.342], [-6.389, 5.529, -9.312], [1.292, 1.942, -9.31], [1.267, 4.465, -8.343], [-6.381, 8.086, -8.339], [-3.84, 4.463, -8.335], [-8.943, 8.07, -8.326], [-3.838, 8.056, -8.324], [-1.269, 4.463, -8.338], [-0.0, 3.59, -8.311], [2.549, 3.586, -8.3], [-2.553, 3.592, -8.291], [-7.658, 7.204, -8.292], [-5.112, 3.581, -8.3], [-5.12, 7.195, -8.296], [0.0, 2.692, -7.039], [-5.115, 6.302, -7.026], [-2.553, 6.296, -7.033], [-7.664, 6.303, -7.026], [-2.554, 2.692, -7.023], [-7.664, 9.912, -7.026], [-1.276, 1.798, -6.981], [-6.386, 9.028, -6.982], [1.278, 1.799, -6.969], [-3.837, 5.411, -6.976], [-1.272, 5.41, -6.985], [-6.39, 5.41, -6.971], [-6.391, 4.504, -5.743], [-1.276, 0.883, -5.75], [-6.391, 8.117, -5.75], [-8.944, 8.113, -5.745], [-7.667, 7.219, -5.725], [-3.839, 4.5, -5.744], [-2.55, 3.613, -5.727], [-1.273, 4.509, -5.748], [-0.001, 3.606, -5.731], [0.002, -0.013, -5.729], [-5.116, 3.607, -5.733], [-5.111, 7.221, -5.727], [-2.556, 2.707, -4.474], [-7.664, 6.314, -4.474], [-0.006, 2.702, -4.476], [-7.664, 9.928, -4.472], [-5.114, 6.318, -4.475], [-2.56, 6.322, -4.48], [-6.387, 5.416, -4.448], [1.276, 1.805, -4.454], [-6.386, 9.029, -4.453], [-3.834, 5.42, -4.451], [-1.283, 1.802, -4.458], [-1.28, 5.424, -4.454], [-6.387, 8.13, -3.194], [-3.832, 4.517, -3.194], [-6.387, 4.517, -3.194], [-1.278, 4.517, -3.194], [-8.942, 8.13, -3.194], [-1.278, 0.903, -3.194], [-7.665, 7.227, -3.194], [-5.11, 3.613, -3.194], [-5.11, 7.227, -3.194], [-2.555, 3.613, -3.194], [-10.22, 7.227, -3.194], [0.0, 3.613, -3.194], [-7.665, 6.323, -1.916], [-2.555, 6.323, -1.916], [-5.11, 6.323, -1.916], [-2.555, 2.71, -1.916], [-7.665, 9.936, -1.916], [0.0, 2.71, -1.916], [-6.387, 9.033, -1.916], [-3.832, 5.42, -1.916], [-6.387, 5.42, -1.916], [-1.278, 5.42, -1.916], [1.278, 1.807, -1.916], [-1.278, 1.807, -1.916], [-6.387, 8.13, -0.639], [-3.832, 4.517, -0.639], [-6.387, 4.517, -0.639], [-1.278, 4.517, -0.639], [-8.942, 8.13, -0.639], [-1.278, 0.903, -0.639], [-7.665, 7.227, -0.639], [-5.11, 3.613, -0.639], [-5.11, 7.227, -0.639], [-2.555, 3.613, -0.639], [0.0, 0.0, -0.639], [0.0, 3.613, -0.639], [-7.665, 6.323, 0.639], [-2.555, 6.323, 0.639], [-5.11, 6.323, 0.639], [-2.555, 2.71, 0.639], [-7.665, 9.936, 0.639], [0.0, 2.71, 0.639], [-6.387, 9.033, 0.639], [-3.832, 5.42, 0.639], [-6.387, 5.42, 0.639], [-1.278, 5.42, 0.639], [-8.942, 9.033, 0.639], [-1.278, 1.807, 0.639], [-6.387, 8.13, 1.916], [-3.832, 4.517, 1.916], [-6.387, 4.517, 1.916], [-1.278, 4.517, 1.916], [-8.942, 8.13, 1.916], [-1.278, 0.903, 1.916], [-7.665, 7.227, 1.916], [-5.11, 3.613, 1.916], [-5.11, 7.227, 1.916], [-2.555, 3.613, 1.916], [-10.22, 7.227, 1.916], [0.0, 3.613, 1.916], [-7.665, 6.323, 3.194], [-2.555, 6.323, 3.194], [-5.11, 6.323, 3.194], [-2.555, 2.71, 3.194], [-7.665, 9.936, 3.194], [0.0, 2.71, 3.194], [-6.387, 9.033, 3.194], [-3.832, 5.42, 3.194], [-6.387, 5.42, 3.194], [-1.278, 5.42, 3.194], [1.278, 1.807, 3.194], [-1.278, 1.807, 3.194], [-5.11, 3.604, 4.458], [0.002, -0.007, 4.459], [-7.666, 7.225, 4.455], [0.0, 3.605, 4.454], [-2.553, 3.614, 4.457], [-1.272, 4.512, 4.475], [-5.111, 7.225, 4.455], [-6.386, 4.51, 4.478], [-3.837, 4.511, 4.476], [-1.279, 0.894, 4.476], [-8.945, 8.125, 4.476], [-6.389, 8.124, 4.472], [-1.271, 5.409, 5.732], [-3.834, 5.412, 5.734], [-1.278, 1.8, 5.73], [-2.551, 6.301, 5.751], [1.278, 1.794, 5.732], [-6.393, 9.024, 5.728], [-6.383, 5.415, 5.733], [-7.671, 9.917, 5.751], [-2.555, 2.698, 5.751], [0.003, 2.693, 5.75], [-7.668, 6.304, 5.747], [-5.108, 6.312, 5.75], [0.004, 3.603, 6.975], [-5.104, 3.599, 6.977], [-2.553, 3.613, 6.98], [-0.004, -0.011, 6.975], [-7.669, 7.214, 6.981], [-5.108, 7.22, 6.983], [-1.277, 0.881, 7.029], [-3.834, 4.494, 7.028], [-1.27, 4.494, 7.033], [-8.947, 8.1, 7.027], [-6.392, 8.104, 7.022], [-3.826, 8.105, 7.034], [-6.389, 9.001, 8.296], [-1.269, 5.398, 8.295], [-1.281, 1.785, 8.296], [-8.943, 8.992, 8.301], [-3.829, 5.39, 8.308], [-6.378, 5.392, 8.31], [0.004, 2.646, 8.34], [-2.548, 6.26, 8.33], [-7.673, 9.882, 8.331], [-7.657, 6.261, 8.336], [-2.552, 2.667, 8.335], [-5.109, 6.275, 8.348], [-5.093, 3.741, 9.316], [0.007, 3.736, 9.322], [-5.112, 7.367, 9.356], [-7.664, 7.357, 9.345], [-0.009, 0.145, 9.337], [-2.546, 3.765, 9.349], [-3.833, 4.406, 9.594], [-6.394, 8.04, 9.628], [1.265, 4.413, 9.629], [-1.252, 4.413, 9.628], [-3.818, 8.002, 9.636], [-8.943, 8.001, 9.631], [-6.842, 9.532, 11.798], [-0.037, 4.954, 11.846], [-3.385, 7.515, 12.071], [0.381, 1.916, 12.839], [-2.98, 4.363, 12.961], [-6.433, 6.762, 12.974], [1.681, 3.71, 14.475], [-1.705, 6.162, 14.585], [-5.159, 8.57, 14.607], [-1.277, 3.114, 15.282], [-8.162, 7.95, 15.292], [-4.698, 5.562, 15.364], [1.679, 3.728, 17.759], [-1.729, 6.148, 17.797], [-5.15, 8.559, 17.815], [-1.295, 3.128, 18.543], [-4.722, 5.549, 18.595], [-8.133, 7.956, 18.57], [-0.026, 4.94, 20.279], [-3.457, 7.362, 20.332], [-6.845, 9.756, 20.319], [-3.017, 4.342, 21.067], [-6.435, 6.75, 21.12], [0.399, 1.928, 21.072]]}, "structure_relaxed_in_r2scan": {"lattice_angstrom": [[2.555, 3.613, 0.0], [-10.22, 7.227, 0.0], [-1.797, 1.177, 38.817]], "species": ["Ca", "Ca", "Ca", "Ag", "Ag", "Ag", "Ag", "Ag", "Ag", "Ca", "Ca", "Ca", "N", "N", "N", "N", "N", "N", "B", "B", "B", "B", "B", "B", "N", "N", "N", "N", "N", "N", "B", "B", "B", "B", "B", "B", "N", "N", "N", "N", "N", "N", "B", "B", "B", "B", "B", "B", "N", "N", "N", "N", "B", "N", "B", "N", "B", "B", "B", "B", "N", "N", "N", "N", "N", "N", "B", "B", "B", "B", "B", "B", "N", "N", "N", "N", "N", "N", "B", "B", "B", "B", "B", "B", "N", "N", "N", "N", "N", "N", "B", "B", "B", "B", "B", "B", "N", "N", "N", "N", "N", "N", "B", "B", "B", "B", "B", "B", "N", "N", "N", "N", "N", "N", "B", "B", "B", "B", "B", "B", "N", "N", "N", "N", "N", "N", "B", "B", "B", "B", "B", "B", "N", "N", "N", "N", "N", "N", "B", "B", "B", "B", "B", "B", "B", "B", "B", "B", "B", "N", "B", "N", "N", "N", "N", "N", "B", "B", "B", "N", "B", "B", "B", "N", "N", "N", "N", "N", "B", "B", "B", "B", "B", "B", "N", "N", "N", "N", "N", "N", "B", "B", "B", "B", "B", "B", "N", "N", "N", "N", "N", "N", "B", "B", "B", "B", "B", "B", "N", "N", "N", "N", "N", "N", "Ca", "Ca", "Ca", "Ag", "Ag", "Ag", "Ag", "Ag", "Ag", "Ca", "Ca", "Ca", "Ca", "Ca", "Ca", "Ag", "Ag", "Ag", "Ag", "Ag", "Ag", "Ca", "Ca", "Ca"], "cartesian_positions_angstrom": [[1.816, 3.806, -15.303], [-1.66, 6.187, -15.266], [-5.005, 8.583, -15.222], [-1.223, 3.191, -14.542], [-7.988, 8.019, -14.496], [-4.59, 5.552, -14.418], [0.052, 4.996, -12.903], [-6.679, 9.811, -12.868], [-3.32, 7.36, -12.794], [0.534, 2.164, -12.03], [-6.305, 6.78, -11.831], [-2.874, 4.16, -11.773], [0.009, 2.638, -9.601], [-7.649, 6.279, -9.587], [-2.553, 2.708, -9.596], [-2.558, 6.252, -9.599], [-5.141, 6.277, -9.584], [-7.669, 9.885, -9.574], [-6.388, 9.232, -9.379], [-1.286, 1.993, -9.393], [-1.269, 5.602, -9.4], [-3.847, 5.604, -9.378], [-6.394, 5.584, -9.322], [1.289, 1.981, -9.325], [1.272, 4.514, -8.333], [-6.387, 8.13, -8.319], [-3.844, 4.505, -8.318], [-8.943, 8.11, -8.302], [-3.836, 8.1, -8.311], [-1.269, 4.512, -8.326], [0.001, 3.62, -8.351], [2.547, 3.62, -8.342], [-2.552, 3.628, -8.338], [-7.661, 7.231, -8.33], [-5.11, 3.598, -8.349], [-5.122, 7.228, -8.33], [0.001, 2.712, -7.027], [-5.115, 6.324, -7.017], [-2.559, 6.322, -7.027], [-7.664, 6.325, -7.015], [-2.552, 2.717, -7.023], [-7.672, 9.944, -7.016], [-1.279, 1.816, -7.017], [-6.392, 9.049, -7.008], [1.277, 1.814, -7.001], [-3.837, 5.423, -7.011], [-1.276, 5.431, -7.018], [-6.389, 5.424, -7.0], [-6.391, 4.513, -5.743], [-1.28, 0.904, -5.748], [-6.39, 8.131, -5.742], [-8.942, 8.129, -5.742], [-7.665, 7.225, -5.746], [-3.833, 4.512, -5.744], [-2.555, 3.611, -5.75], [-1.276, 4.514, -5.748], [-0.001, 3.612, -5.752], [-0.002, 0.001, -5.747], [-5.111, 3.609, -5.753], [-5.114, 7.225, -5.747], [-2.556, 2.712, -4.469], [-7.664, 6.324, -4.468], [0.0, 2.712, -4.47], [-7.665, 9.94, -4.469], [-5.111, 6.322, -4.469], [-2.554, 6.323, -4.471], [-6.388, 5.42, -4.467], [1.278, 1.811, -4.468], [-6.388, 9.039, -4.466], [-3.832, 5.42, -4.47], [-1.278, 1.811, -4.469], [-1.277, 5.421, -4.47], [-6.387, 8.13, -3.194], [-3.832, 4.517, -3.194], [-6.387, 4.517, -3.194], [-1.278, 4.517, -3.194], [-8.942, 8.13, -3.194], [-1.278, 0.903, -3.194], [-7.665, 7.227, -3.194], [-5.11, 3.613, -3.194], [-5.11, 7.227, -3.194], [-2.555, 3.613, -3.194], [-10.22, 7.227, -3.194], [0.0, 3.613, -3.194], [-7.665, 6.323, -1.916], [-2.555, 6.323, -1.916], [-5.11, 6.323, -1.916], [-2.555, 2.71, -1.916], [-7.665, 9.936, -1.916], [0.0, 2.71, -1.916], [-6.387, 9.033, -1.916], [-3.832, 5.42, -1.916], [-6.387, 5.42, -1.916], [-1.278, 5.42, -1.916], [1.278, 1.807, -1.916], [-1.278, 1.807, -1.916], [-6.387, 8.13, -0.639], [-3.832, 4.517, -0.639], [-6.387, 4.517, -0.639], [-1.278, 4.517, -0.639], [-8.942, 8.13, -0.639], [-1.278, 0.903, -0.639], [-7.665, 7.227, -0.639], [-5.11, 3.613, -0.639], [-5.11, 7.227, -0.639], [-2.555, 3.613, -0.639], [0.0, 0.0, -0.639], [0.0, 3.613, -0.639], [-7.665, 6.323, 0.639], [-2.555, 6.323, 0.639], [-5.11, 6.323, 0.639], [-2.555, 2.71, 0.639], [-7.665, 9.936, 0.639], [0.0, 2.71, 0.639], [-6.387, 9.033, 0.639], [-3.832, 5.42, 0.639], [-6.387, 5.42, 0.639], [-1.278, 5.42, 0.639], [-8.942, 9.033, 0.639], [-1.278, 1.807, 0.639], [-6.387, 8.13, 1.916], [-3.832, 4.517, 1.916], [-6.387, 4.517, 1.916], [-1.278, 4.517, 1.916], [-8.942, 8.13, 1.916], [-1.278, 0.903, 1.916], [-7.665, 7.227, 1.916], [-5.11, 3.613, 1.916], [-5.11, 7.227, 1.916], [-2.555, 3.613, 1.916], [-10.22, 7.227, 1.916], [0.0, 3.613, 1.916], [-7.665, 6.323, 3.194], [-2.555, 6.323, 3.194], [-5.11, 6.323, 3.194], [-2.555, 2.71, 3.194], [-7.665, 9.936, 3.194], [0.0, 2.71, 3.194], [-6.387, 9.033, 3.194], [-3.832, 5.42, 3.194], [-6.387, 5.42, 3.194], [-1.278, 5.42, 3.194], [1.278, 1.807, 3.194], [-1.278, 1.807, 3.194], [-5.109, 3.617, 4.467], [0.001, -0.002, 4.47], [-7.662, 7.227, 4.469], [-0.002, 3.613, 4.466], [-2.555, 3.614, 4.468], [-1.278, 4.514, 4.47], [-5.111, 7.228, 4.472], [-6.388, 4.518, 4.474], [-3.83, 4.517, 4.468], [-1.278, 0.9, 4.472], [-8.942, 8.127, 4.471], [-6.387, 8.131, 4.471], [-1.279, 5.416, 5.745], [-3.834, 5.417, 5.75], [-1.282, 1.803, 5.748], [-2.555, 6.32, 5.741], [1.283, 1.802, 5.751], [-6.387, 9.03, 5.751], [-6.387, 5.418, 5.756], [-7.662, 9.933, 5.746], [-2.558, 2.71, 5.749], [-0.001, 2.7, 5.742], [-7.664, 6.32, 5.748], [-5.112, 6.32, 5.751], [-0.001, 3.618, 6.995], [-5.108, 3.623, 7.004], [-2.557, 3.631, 7.011], [-0.002, 0.01, 7.012], [-7.664, 7.233, 7.021], [-5.112, 7.236, 7.018], [-1.284, 0.906, 7.019], [-3.833, 4.523, 7.019], [-1.274, 4.519, 7.016], [-8.94, 8.132, 7.028], [-6.387, 8.136, 7.024], [-3.834, 8.131, 7.029], [-6.386, 9.048, 8.337], [-1.268, 5.428, 8.332], [-1.289, 1.81, 8.335], [-8.941, 9.026, 8.344], [-3.838, 5.427, 8.342], [-6.388, 5.419, 8.358], [-0.002, 2.684, 8.306], [-2.554, 6.302, 8.307], [-7.674, 9.929, 8.32], [-7.658, 6.318, 8.335], [-2.551, 2.716, 8.324], [-5.117, 6.314, 8.329], [-5.093, 3.787, 9.332], [-0.004, 3.78, 9.321], [-5.119, 7.402, 9.392], [-7.662, 7.412, 9.4], [-0.01, 0.19, 9.378], [-2.554, 3.813, 9.388], [-3.834, 4.47, 9.573], [-6.387, 8.121, 9.589], [1.25, 4.468, 9.589], [-1.26, 4.472, 9.591], [-3.824, 8.047, 9.607], [-8.946, 8.072, 9.595], [-6.798, 9.515, 11.787], [0.011, 4.941, 11.847], [-3.385, 7.522, 12.05], [0.42, 1.902, 12.818], [-2.929, 4.345, 12.888], [-6.419, 6.747, 12.923], [1.711, 3.7, 14.441], [-1.685, 6.165, 14.518], [-5.139, 8.56, 14.564], [-1.255, 3.116, 15.251], [-8.135, 7.944, 15.286], [-4.66, 5.563, 15.329], [1.695, 3.747, 17.746], [-1.704, 6.163, 17.772], [-5.131, 8.577, 17.791], [-1.271, 3.141, 18.561], [-4.699, 5.568, 18.588], [-8.114, 7.971, 18.559], [-0.002, 4.958, 20.267], [-3.427, 7.372, 20.291], [-6.822, 9.77, 20.279], [-2.989, 4.357, 21.061], [-6.413, 6.768, 21.1], [0.427, 1.942, 21.07]]}}, {"contact_face": "(001)", "contact_strains_percent": [6.9, -6.9], "area_angstrom2": 46.2, "formula": "Ag8B75Ca12N75", "electron_barrier_eV": 1.97, "hole_barrier_eV": 3.81, "interface_energy_J_per_m2": 3.01, "k_mesh": [4, 4, 1], "largest_force_eV_per_angstrom": 0.332, "relaxation_settled": true, "thickest_mixed_layer_angstrom": 0.0, "contact_atoms": 20, "contact_atoms_over_3.6_angstrom_from_the_semiconductors": 16, "structure_from_the_learned_potential": {"lattice_angstrom": [[-5.11, 3.613, 0.0], [-2.555, -7.227, 0.0], [-1.96, -0.877, 33.658]], "species": ["Ca", "Ag", "Ca", "Ag", "Ca", "Ca", "N", "N", "N", "N", "N", "B", "B", "B", "B", "B", "N", "N", "N", "N", "N", "B", "B", "B", "B", "B", "N", "N", "N", "N", "N", "B", "B", "B", "B", "B", "N", "N", "N", "N", "N", "B", "B", "B", "B", "B", "N", "N", "N", "N", "N", "B", "B", "B", "B", "B", "N", "N", "N", "N", "N", "B", "B", "B", "B", "B", "N", "N", "N", "N", "N", "B", "B", "B", "B", "B", "N", "N", "N", "N", "N", "B", "B", "B", "B", "B", "N", "N", "N", "N", "N", "B", "B", "B", "B", "B", "N", "N", "N", "N", "N", "B", "B", "B", "B", "B", "B", "B", "B", "B", "B", "N", "N", "N", "N", "N", "B", "B", "B", "N", "N", "B", "B", "N", "N", "N", "B", "B", "B", "B", "B", "N", "N", "N", "N", "N", "B", "B", "B", "B", "B", "N", "N", "N", "N", "N", "B", "B", "B", "B", "B", "N", "N", "N", "N", "N", "Ca", "Ca", "Ag", "Ag", "Ca", "Ca", "Ca", "Ca", "Ag", "Ag", "Ca", "Ca", "Ag", "Ag"], "cartesian_positions_angstrom": [[-2.553, -4.662, -12.869], [-5.868, -3.71, -12.754], [-1.266, -1.094, -12.637], [-4.516, 0.024, -12.7], [-2.946, 1.509, -10.485], [-4.75, -2.001, -10.468], [-6.37, -2.817, -8.379], [-1.298, 0.794, -8.361], [-3.826, 0.778, -8.35], [-3.839, -2.814, -8.348], [-1.278, -2.815, -8.327], [-2.553, -7.079, -8.1], [-2.545, -3.467, -8.073], [-5.126, 0.136, -8.066], [-5.112, -3.493, -8.057], [-2.551, 0.112, -8.041], [-5.105, 2.66, -7.082], [-2.558, -4.571, -7.074], [-5.111, -0.961, -7.059], [-5.112, -4.577, -7.054], [-2.558, -0.972, -7.051], [-1.273, -1.839, -7.04], [-3.833, -5.448, -7.026], [-6.39, -1.831, -7.034], [-3.833, 1.779, -7.022], [-3.839, -1.838, -7.016], [-6.395, -2.727, -5.762], [-3.832, 0.883, -5.755], [-1.282, 0.877, -5.756], [-3.836, -2.735, -5.754], [-1.274, -2.729, -5.756], [-2.558, -7.236, -5.718], [-2.553, -3.62, -5.709], [-5.11, -0.007, -5.704], [-2.556, -0.017, -5.704], [-5.117, -3.62, -5.703], [-5.11, 2.703, -4.482], [-2.556, -0.915, -4.473], [-5.11, -0.914, -4.477], [-2.558, -4.526, -4.482], [-5.112, -4.526, -4.477], [-3.834, -5.426, -4.452], [-1.276, -1.813, -4.452], [-3.833, -1.815, -4.45], [-6.389, -1.81, -4.451], [-3.835, 1.801, -4.45], [-3.832, -2.71, -3.194], [-3.832, 0.903, -3.194], [-1.278, -2.71, -3.194], [-3.832, -6.323, -3.194], [-6.387, -2.71, -3.194], [-2.555, 0.0, -3.194], [-5.11, -3.613, -3.194], [0.0, 0.0, -3.194], [-2.555, -3.613, -3.194], [-5.11, 0.0, -3.194], [-2.555, -0.903, -1.916], [-5.11, -4.517, -1.916], [-5.11, 2.71, -1.916], [-2.555, -4.517, -1.916], [-5.11, -0.903, -1.916], [-3.832, -5.42, -1.916], [-3.832, -1.807, -1.916], [-6.387, -1.807, -1.916], [-1.278, -1.807, -1.916], [-3.832, 1.807, -1.916], [-3.832, -6.323, -0.639], [-3.832, -2.71, -0.639], [-6.387, -2.71, -0.639], [-1.278, -2.71, -0.639], [-3.832, 0.903, -0.639], [-2.555, -3.613, -0.639], [-2.555, 0.0, -0.639], [-5.11, 0.0, -0.639], [-2.555, -7.227, -0.639], [-5.11, -3.613, -0.639], [-2.555, -4.517, 0.639], [-2.555, -0.903, 0.639], [-5.11, -0.903, 0.639], [-5.11, 2.71, 0.639], [-5.11, -4.517, 0.639], [-1.278, -1.807, 0.639], [-3.832, -5.42, 0.639], [-3.832, 1.807, 0.639], [-6.387, -1.807, 0.639], [-3.832, -1.807, 0.639], [-1.278, -2.71, 1.916], [-3.832, -6.323, 1.916], [-3.832, 0.903, 1.916], [-6.387, -2.71, 1.916], [-3.832, -2.71, 1.916], [-2.555, -7.227, 1.916], [-2.555, -3.613, 1.916], [-5.11, -3.613, 1.916], [-5.11, 0.0, 1.916], [-2.555, 0.0, 1.916], [-5.11, 2.71, 3.194], [-2.555, -4.517, 3.194], [-5.11, -4.517, 3.194], [-5.11, -0.903, 3.194], [-2.555, -0.903, 3.194], [-6.387, -1.807, 3.194], [-1.278, -1.807, 3.194], [-3.832, -1.807, 3.194], [-3.832, 1.807, 3.194], [-3.832, -5.42, 3.194], [-2.554, -7.229, 4.452], [-2.554, -0.005, 4.452], [-2.553, -3.614, 4.452], [-5.108, -3.617, 4.454], [-5.107, -0.002, 4.453], [-3.833, -2.713, 4.475], [-6.386, -2.715, 4.473], [-3.834, -6.328, 4.472], [-1.275, -2.714, 4.473], [-3.83, 0.898, 4.473], [-3.829, -5.432, 5.727], [-6.385, -1.817, 5.731], [-3.835, -1.814, 5.729], [-2.559, -0.919, 5.748], [-2.554, -4.534, 5.743], [-1.278, -1.814, 5.728], [-3.832, 1.799, 5.728], [-5.107, -4.536, 5.748], [-5.11, 2.694, 5.748], [-5.11, -0.916, 5.752], [-2.559, -0.01, 6.974], [-2.558, -3.627, 6.974], [-5.112, -3.626, 6.978], [-7.664, -3.627, 6.979], [-5.113, -0.008, 6.987], [-3.835, -6.352, 7.025], [-6.387, -2.738, 7.025], [-3.838, -2.734, 7.028], [-1.282, -2.731, 7.032], [-3.835, 0.88, 7.032], [-3.837, -5.452, 8.28], [-3.834, -1.832, 8.286], [-1.279, -1.836, 8.304], [-3.835, 1.782, 8.297], [-6.384, -1.843, 8.305], [-2.557, -0.967, 8.33], [-2.557, -4.584, 8.325], [-5.111, -4.582, 8.333], [-5.113, 2.646, 8.346], [-5.108, -0.957, 8.354], [-2.546, -3.5, 9.317], [-2.557, 0.117, 9.328], [-2.551, -7.091, 9.34], [-5.124, -3.482, 9.337], [-5.114, 0.142, 9.37], [-6.392, -2.824, 9.584], [-1.284, 0.797, 9.615], [-1.296, -2.819, 9.627], [-3.824, -2.842, 9.627], [-3.819, 0.793, 9.645], [-4.725, -5.565, 11.701], [-2.945, -2.07, 11.792], [-3.194, -4.132, 13.981], [-1.775, -0.268, 14.017], [-6.395, -2.976, 14.022], [-5.105, 0.631, 14.099], [-4.558, -5.529, 16.411], [-3.249, -1.951, 16.187], [-5.256, 2.725, 16.332], [-6.566, -0.948, 16.294], [-5.048, 0.565, 18.591], [-6.407, -2.959, 18.67], [-1.863, -0.52, 18.629], [-3.046, -3.875, 18.638]]}, "structure_relaxed_in_r2scan": {"lattice_angstrom": [[-5.11, 3.613, 0.0], [-2.555, -7.227, 0.0], [-2.009, -0.787, 33.591]], "species": ["Ca", "Ag", "Ca", "Ag", "Ca", "Ca", "N", "N", "N", "N", "N", "B", "B", "B", "B", "B", "N", "N", "N", "N", "N", "B", "B", "B", "B", "B", "N", "N", "N", "N", "N", "B", "B", "B", "B", "B", "N", "N", "N", "N", "N", "B", "B", "B", "B", "B", "N", "N", "N", "N", "N", "B", "B", "B", "B", "B", "N", "N", "N", "N", "N", "B", "B", "B", "B", "B", "N", "N", "N", "N", "N", "B", "B", "B", "B", "B", "N", "N", "N", "N", "N", "B", "B", "B", "B", "B", "N", "N", "N", "N", "N", "B", "B", "B", "B", "B", "N", "N", "N", "N", "N", "B", "B", "B", "B", "B", "B", "B", "B", "B", "B", "N", "N", "N", "N", "N", "B", "B", "B", "N", "N", "B", "B", "N", "N", "N", "B", "B", "B", "B", "B", "N", "N", "N", "N", "N", "B", "B", "B", "B", "B", "N", "N", "N", "N", "N", "B", "B", "B", "B", "B", "N", "N", "N", "N", "N", "Ca", "Ca", "Ag", "Ag", "Ca", "Ca", "Ca", "Ca", "Ag", "Ag", "Ca", "Ca", "Ag", "Ag"], "cartesian_positions_angstrom": [[-2.451, -4.713, -12.976], [-5.89, -3.885, -12.77], [-1.208, -1.114, -12.628], [-4.396, 0.043, -12.61], [-2.712, 1.64, -10.299], [-4.948, -2.148, -10.406], [-6.41, -2.714, -8.323], [-1.307, 0.835, -8.322], [-3.823, 0.827, -8.291], [-3.811, -2.712, -8.302], [-1.261, -2.746, -8.288], [-2.551, -7.004, -8.103], [-2.555, -3.387, -8.083], [-5.118, 0.191, -8.051], [-5.111, -3.595, -8.375], [-2.552, 0.148, -8.016], [-5.104, 2.718, -7.054], [-2.567, -4.509, -7.055], [-5.116, -0.922, -7.042], [-5.11, -4.516, -7.04], [-2.554, -0.922, -7.008], [-1.267, -1.785, -7.06], [-3.852, -5.386, -7.07], [-6.402, -1.808, -7.089], [-3.815, 1.847, -7.054], [-3.839, -1.819, -7.066], [-6.389, -2.696, -5.747], [-3.832, 0.91, -5.746], [-1.278, 0.913, -5.748], [-3.839, -2.706, -5.742], [-1.274, -2.704, -5.74], [-2.548, -7.205, -5.735], [-2.563, -3.601, -5.736], [-5.11, 0.008, -5.729], [-2.553, 0.011, -5.716], [-5.116, -3.612, -5.767], [-5.108, 2.712, -4.472], [-2.553, -0.905, -4.464], [-5.111, -0.904, -4.471], [-2.558, -4.516, -4.473], [-5.113, -4.515, -4.471], [-3.837, -5.417, -4.474], [-1.274, -1.807, -4.471], [-3.836, -1.81, -4.474], [-6.389, -1.806, -4.475], [-3.831, 1.809, -4.473], [-3.832, -2.71, -3.194], [-3.832, 0.903, -3.194], [-1.278, -2.71, -3.194], [-3.832, -6.323, -3.194], [-6.387, -2.71, -3.194], [-2.555, 0.0, -3.194], [-5.11, -3.613, -3.194], [0.0, 0.0, -3.194], [-2.555, -3.613, -3.194], [-5.11, 0.0, -3.194], [-2.555, -0.903, -1.916], [-5.11, -4.517, -1.916], [-5.11, 2.71, -1.916], [-2.555, -4.517, -1.916], [-5.11, -0.903, -1.916], [-3.832, -5.42, -1.916], [-3.832, -1.807, -1.916], [-6.387, -1.807, -1.916], [-1.278, -1.807, -1.916], [-3.832, 1.807, -1.916], [-3.832, -6.323, -0.639], [-3.832, -2.71, -0.639], [-6.387, -2.71, -0.639], [-1.278, -2.71, -0.639], [-3.832, 0.903, -0.639], [-2.555, -3.613, -0.639], [-2.555, 0.0, -0.639], [-5.11, 0.0, -0.639], [-2.555, -7.227, -0.639], [-5.11, -3.613, -0.639], [-2.555, -4.517, 0.639], [-2.555, -0.903, 0.639], [-5.11, -0.903, 0.639], [-5.11, 2.71, 0.639], [-5.11, -4.517, 0.639], [-1.278, -1.807, 0.639], [-3.832, -5.42, 0.639], [-3.832, 1.807, 0.639], [-6.387, -1.807, 0.639], [-3.832, -1.807, 0.639], [-1.278, -2.71, 1.916], [-3.832, -6.323, 1.916], [-3.832, 0.903, 1.916], [-6.387, -2.71, 1.916], [-3.832, -2.71, 1.916], [-2.555, -7.227, 1.916], [-2.555, -3.613, 1.916], [-5.11, -3.613, 1.916], [-5.11, 0.0, 1.916], [-2.555, 0.0, 1.916], [-5.11, 2.71, 3.194], [-2.555, -4.517, 3.194], [-5.11, -4.517, 3.194], [-5.11, -0.903, 3.194], [-2.555, -0.903, 3.194], [-6.387, -1.807, 3.194], [-1.278, -1.807, 3.194], [-3.832, -1.807, 3.194], [-3.832, 1.807, 3.194], [-3.832, -5.42, 3.194], [-2.557, -7.225, 4.47], [-2.559, -0.002, 4.475], [-2.555, -3.612, 4.468], [-5.111, -3.611, 4.468], [-5.111, 0.003, 4.469], [-3.833, -2.709, 4.466], [-6.389, -2.709, 4.468], [-3.836, -6.324, 4.467], [-1.278, -2.708, 4.468], [-3.835, 0.906, 4.469], [-3.837, -5.422, 5.749], [-6.385, -1.801, 5.746], [-3.833, -1.801, 5.747], [-2.559, -0.902, 5.748], [-2.557, -4.515, 5.742], [-1.28, -1.798, 5.748], [-3.832, 1.805, 5.757], [-5.112, -4.513, 5.745], [-5.108, 2.713, 5.747], [-5.11, -0.895, 5.748], [-2.554, 0.001, 7.045], [-2.552, -3.601, 6.996], [-5.112, -3.606, 7.009], [-7.666, -3.602, 7.015], [-5.104, 0.019, 7.016], [-3.831, -6.318, 7.016], [-6.382, -2.699, 7.015], [-3.833, -2.703, 7.017], [-1.276, -2.699, 7.019], [-3.831, 0.91, 7.027], [-3.835, -5.433, 8.341], [-3.812, -1.776, 8.335], [-1.296, -1.776, 8.346], [-3.842, 1.806, 8.365], [-6.37, -1.787, 8.34], [-2.556, -0.907, 8.317], [-2.548, -4.538, 8.288], [-5.112, -4.534, 8.321], [-5.12, 2.713, 8.331], [-5.097, -0.899, 8.333], [-2.55, -3.465, 9.296], [-2.556, 0.015, 9.646], [-2.549, -7.008, 9.362], [-5.113, -3.427, 9.342], [-5.102, 0.22, 9.378], [-6.37, -2.748, 9.574], [-1.25, 0.899, 9.574], [-1.303, -2.781, 9.6], [-3.817, -2.789, 9.581], [-3.851, 0.895, 9.596], [-4.888, -5.722, 11.633], [-2.648, -1.964, 11.606], [-3.183, -4.09, 13.852], [-1.746, -0.227, 14.033], [-6.432, -2.951, 13.812], [-5.16, 0.648, 14.245], [-4.593, -5.414, 16.332], [-3.223, -1.953, 16.136], [-5.207, 2.913, 16.305], [-6.655, -1.09, 16.238], [-5.033, 0.576, 18.472], [-6.391, -2.918, 18.744], [-1.834, -0.498, 18.535], [-2.959, -3.816, 18.599]]}}], "notes_on_the_results": {"notes": ["the search could add or remove atoms at the chemical potentials given, as if from a reservoir, and the interface energy includes what that gained; had the two crystals been their only source, with pure elements left over, the same cells would give 3.04 J/m², or less if those elements reacted in turn"]}, "run_times": ["structure search with the learned potential PET-MAD, 3 runs (110 to 228 atoms): 565 to 892 s each on 16 vCPUs (AMD EPYC, Intel Xeon).", "r²SCAN relaxation in our DFT code, 3 runs (110 to 228 atoms): 322 to 639 s each on 16 vCPUs (Intel Xeon).", "r²SCAN single point in our DFT code (110 atoms): 189 s on 16 vCPUs (Intel Xeon).", "r²SCAN single point in our DFT code, 2 runs (170 to 228 atoms): 103 to 197 s each on 16 vCPUs (Intel Xeon)."]}